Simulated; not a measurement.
{"formula": "Sr2AlNbO6", "space_group": "Fm-3m", "property": "band gap under pressure", "method": {"name": "r²SCAN, from cells of slightly less and more volume with the shape and atoms relaxed, at 0 K", "program": "dft", "known_error": "In our tests of r²SCAN on nine mostly stiff crystals without moments, the gap's dE/d ln V was on average 1.0 eV from the measured one and its dE/dP 7 meV per GPa, though a soft crystal's error per GPa can be many times that."}, "notes": ["The remaining notes are on the crystal's structure and ground state.", "In a wide-gap oxide of Ti, V, Nb, Ta, Mo or W, the gap in r²SCAN is typically 0 to 15% below the measured edge of absorption, by our tests."], "values": {"gap_slope_with_pressure_meV_per_GPa": 10.3, "gap_slope_with_log_volume_eV": -1.91, "least_direct_gap_slope_with_log_volume_eV": -1.91, "hydrostatic_bulk_modulus_GPa": 185}, "structure": {"cell": {"a": 7.787}, "sites": [["Sr", "8c", 0.25, 0.25, 0.25], ["Al", "4a", 0, 0, 0], ["Nb", "4b", 0.5, 0.5, 0.5], ["O", "24e", 0.2455, 0, 0]], "relaxed_in": "r²SCAN", "starting_structure": "a calculated one from the Materials Cloud three-dimensional crystals database, as copied in the data set Massive Atomic Diversity"}, "ground_state": {"method": "r²SCAN", "program": "dft", "energy_above_hull_meV_per_atom": 0, "band_gap_eV": 3.5, "magnetic_order": "none"}, "notes_on_the_results": {"notes": ["With 2% less and more volume (steps of 0.02 in ln V), and the shape and atoms relaxed, the pressure changes by +3.86 and −3.54 GPa, which is a bulk modulus of 185 GPa.", "The r²SCAN gap changes by +38 meV when squeezed and by −38 meV when stretched, so dE/d ln V is −1.91 eV and dE/dP is 10.3 meV per GPa.", "The gap stays direct, so the least direct gap has nearly the same slope."]}, "run_times": {"this_property": ["r²SCAN relaxation in a fixed cell, 3 runs (10 atoms, 7×7×7 k-mesh): from 9 s (2 steps) to 12 s (3 steps) on 4 vCPUs (Intel Xeon), summing to 32 s.", "r²SCAN single point with band energies, 3 runs (10 atoms, bands at 20 k-points): from 4 s (5×5×5 k-mesh) to 4 s (4×4×4 k-mesh) on 4 vCPUs (Intel Xeon), summing to 12 s.", "Together these used 2.9 vCPU-minutes."]}}